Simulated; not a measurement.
{"what": "The passage of one Au atom through monolayer 1H-MoSe₂ with a vacancy of one Mo and all its six Se neighbours.", "series": ["Metals through monolayer 1H-MoSe₂ with a vacancy of one Mo and all its six Se neighbours (the metal changes)", "Au through openings in monolayer 1H-MoSe₂ (the opening changes)"], "method": "Plane-wave PAW DFT in our DFT code, with a smooth cutoff about 450 eV, Gaussian smearing of 0.01 eV, a dipole correction and a search for lower electronic states at each minimum and top. Structures, and every value that names no other method, are from r²SCAN+rVV10 on Γ alone, at its own lattice constant. The values of HSE06+rVV10, rev-vdW-DF2, RPBE are single points at those structures, and not their own minima or saddles. HSE06's rVV10 has our DFT code's own fitted damping. RPBE has no dispersion. Each value under energies includes the change that r²SCAN+rVV10 gave on a Γ-centred 3×3 k-mesh. The periodic cell is neutral, with one guest, and the sheet free-standing, with no substrate, metal film or field. Energies are static, with no zero-point or thermal terms, and with collinear spin and no spin–orbit coupling.", "search": "The learned potential PET-MAD-S 1.6 proposed the structures: it dropped the atom on up to ten spots of each face (or of one, where they're alike) and put it at 16 random places in the sheet, all within 3.9 Å of the defect's middle. The minima and tops given here were then relaxed in r²SCAN+rVV10, with every atom free and the cell fixed, the tops by a climbing elastic band. The atom was also dropped into the widest channel in r²SCAN+rVV10 itself. The path is the lowest over all those hops, which may be joined through copies by symmetry. Hops that looked far lower than the highest weren't climbed. No path was tried on which the atom stays behind in place of one of the sheet's, so a lower route may exist.", "lab_check": "The barriers are unchecked, as we found no measured one for a metal's passage through a known opening. Against related measurements, mostly on supported sheets or bulk crystals, r²SCAN+rVV10 missed two of our marks. Taking a top under the free atom's energy plus 0.3 eV as passable, it gave 4 of 5 reported outcomes (3 of them inferred with DFT's help), but not the only one that was blocked, Au at bilayer silica. For K on graphene it gave a binding 46% (0.46 eV) stronger, and a height just over 7% lower, than those on graphite, against marks of 25% and 7%. It met our marks on 6 bond lengths in graphene's holes (1.2% off on average; 4 are EXAFS fits of N-doped carbon powders) and on adatoms' sites and magnetism (5 of 6 right, but not Co's site).", "known_errors": "The search can miss a lower path or minimum. A second one, with other random starts and twice the effort, moved 5 of 58 random cases' barriers by over 0.1 eV: one down by 0.4 eV (53%), and four up by 8 to 14%. Another learned potential led DFT to a barrier over 0.1 eV lower in 2 of 27 (by 4 to 5%), and to such a deeper minimum in 1 of 28 (by 7% of its binding). Cells about twice as large moved 10 barriers by 0.05 eV on average (1.5% of their mean, but 45% of the smallest), and their binding energies by up to 7%, though the cases that depend most on the k-mesh weren't among them. In 4 cases VASP, on the same structures, differed by up to 0.02 eV in the barrier (at most 8%) and up to 0.13 eV in the binding energy (29% of that one).", "definitions": "A minimum counts if the guest has pulled none of the sheet's atoms from its place and lies within 4.7 Å of the defect's axis, or else only where no other was found. A landing is the lowest such one that an atom dropped from that side relaxed into, which can lie within the sheet, or at which the proposed paths stopped at over 2.2 Å from the middle on that side, if the way from there has the same top. A barrier is the path's top over that landing, so it leaves out the energy to get away again afterwards. The binding energy is the free atom's and the empty sheet's, less that of the deepest minimum that counts, which needn't lie on the path. A height is over the sheet's middle plane, as that lies about the atom. The solid metal is fcc Au.", "empty_sheet": {"cell": "Mo26Se48", "unstrained_lattice_constant_A": 3.304, "faces_are_alike": true, "widest_straight_channel_radius_to_the_nuclei_A": 3.23, "cell_moment_muB": {"r²SCAN+rVV10": 4.0, "HSE06+rVV10": 4.0, "rev-vdW-DF2": 0.01, "RPBE": 4.0}, "highest_filled_and_lowest_empty_level_from_the_upper_vacuum_eV": {"r²SCAN+rVV10": [-5.34, -5.01], "HSE06+rVV10": [-5.64, -4.82]}, "about": "This is the lowest form that was found from starts near the plain cut. One whose atoms have hopped to other sites could be lower.", "largest_move_as_the_opening_relaxed_A": 0.41}, "free_atom_moment_muB": {"r²SCAN+rVV10": 1.0, "HSE06+rVV10": 1.0, "rev-vdW-DF2": 1.0, "RPBE": 1.0}, "outcome": "From above the atom relaxes as far as it does from below, so no barrier was found on the way in. What holds it back is the depth of its minimum. In r²SCAN+rVV10 the opening holds the atom 4.3 eV more tightly than the perfect sheet does, so getting away costs more than passing.", "energies": {"barrier_from_above_eV": {"r²SCAN+rVV10": 0.0}, "binding_energy_eV": {"r²SCAN+rVV10": 5.33, "HSE06+rVV10": 4.76, "rev-vdW-DF2": 4.98, "RPBE": 4.27}, "deepest_minimum_over_the_solid_metal_eV": {"r²SCAN+rVV10": -1.51}, "deepest_minimum_over_an_adatom_on_the_perfect_sheet_eV": {"r²SCAN+rVV10": -4.29, "HSE06+rVV10": -3.87, "rev-vdW-DF2": -4.04, "RPBE": -3.94}}, "agreement": {"binding_energy": "The 4 functionals span 1.06 eV (20% of r²SCAN+rVV10's value), and agree on the sign."}, "landing_from_above": {"height_A": -0.0, "nearest_neighbours_A": {"Mo": [2.99, 2.99, 3.06, 3.06, 3.1, 3.1]}, "guest_hirshfeld_moment_muB": 0.03, "guest_bader_charge_e": -0.65, "largest_move_of_a_sheet_atom_A": 0.24, "cell_moment_muB": {"r²SCAN+rVV10": 1.0, "HSE06+rVV10": 1.0, "rev-vdW-DF2": 1.0, "RPBE": 1.0}, "about_the_moments": "On the finer k-mesh r²SCAN+rVV10 gives the cell 5.0 μB, so these moments, and the splitting of any levels, come partly from the coarser one.", "highest_filled_and_lowest_empty_level_from_the_upper_vacuum_eV": {"r²SCAN+rVV10": [-5.44, -5.17], "HSE06+rVV10": [-5.73, -5.14]}}, "structures": {"about": "Cartesian positions in Å, from r²SCAN+rVV10, of the guest and of 24 of the sheet's atoms about its way.", "cell": [[14.866, 8.583, 0.0], [-14.866, 8.583, 0.0], [0.0, 0.0, 17.0]], "empty": ["Mo 3.23 -0.29 0.00", "Se 4.89 -0.98 1.68", "Se 4.89 -0.98 -1.68", "Se -2.96 1.71 1.56", "Se -2.96 1.71 -1.56", "Mo -1.33 2.95 0.00", "Se -1.60 4.72 1.68", "Se -1.60 4.72 -1.68", "Mo 1.36 2.97 0.00", "Se 2.98 1.72 1.58", "Se 2.98 1.72 -1.58", "Se 1.60 4.74 1.69", "Se 1.60 4.74 -1.69", "Mo -1.89 -2.66 0.00", "Se 0.00 -3.44 1.58", "Se 0.00 -3.44 -1.58", "Mo 1.86 -2.65 0.00", "Se 3.29 -3.75 1.69", "Se 3.29 -3.75 -1.68", "Se -3.30 -3.76 1.69", "Se -3.30 -3.76 -1.69", "Se -4.89 -0.98 1.68", "Se -4.89 -0.98 -1.68", "Mo -3.22 -0.32 0.00"], "landing_from_above": ["Au 0.07 -0.04 0.00", "Mo 3.06 -0.17 0.00", "Se 4.81 -0.93 1.64", "Se 4.82 -0.93 -1.64", "Se -2.99 1.72 1.65", "Se -2.99 1.72 -1.65", "Mo -1.37 2.71 0.00", "Se -1.61 4.63 1.64", "Se -1.61 4.63 -1.64", "Mo 1.36 2.74 0.00", "Se 3.01 1.74 1.64", "Se 3.01 1.74 -1.64", "Se 1.59 4.63 1.65", "Se 1.59 4.63 -1.65", "Mo -1.69 -2.55 0.00", "Se 0.00 -3.47 1.64", "Se -0.01 -3.47 -1.64", "Mo 1.68 -2.56 0.00", "Se 3.21 -3.70 1.64", "Se 3.21 -3.70 -1.64", "Se -3.22 -3.70 1.65", "Se -3.22 -3.70 -1.65", "Se -4.81 -0.92 1.64", "Se -4.81 -0.92 -1.64", "Mo -3.03 -0.17 0.00"]}, "run_times": ["relaxation with r²SCAN+rVV10 in our DFT code (3 atoms): 7 s on 8 vCPUs (AMD EPYC).", "starting structures, relaxed by the learned potential PET-MAD-S 1.6 (74 atoms): 54 s on 4 vCPUs (AMD EPYC).", "r²SCAN+rVV10 relaxations in our DFT code, with searches for lower electronic states, 22 runs (74 to 75 atoms): 767 to 3,557 s each on 16 vCPUs (AMD EPYC).", "a search for resting places and paths, by the learned potential PET-MAD-S 1.6 (75 atoms): 283 s on 8 vCPUs (AMD EPYC).", "single points in our DFT code, with searches for lower electronic states, by r²SCAN+rVV10, rev-vdW-DF2, RPBE, 3 runs (1 to 75 atoms): 32 to 2,742 s each on 16 vCPUs (AMD EPYC).", "HSE06+rVV10 single point in our DFT code, started from r²SCAN+rVV10's, with searches for lower electronic states, 2 runs (1 to 75 atoms): 14 to 144 s each on one H200.", "HSE06+rVV10 single point in our DFT code, started from r²SCAN+rVV10's, with searches for lower electronic states (74 atoms): 257 s on one H100.", "r²SCAN+rVV10 relaxation of the solid metal in our DFT code (1 atoms): 7 s on 8 vCPUs (AMD EPYC)."]}